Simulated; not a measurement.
{"formula": "SrCuW2O8", "space_group": "P-1", "property": "band gap", "method": {"name": "HSE06, without phonons or spin–orbit coupling, but for the values that name the coupling", "program": "dft", "known_error": "In our tests on nine magnetic oxides of copper, HSE06's gap was always wider than the measured one, by 1.4 eV on average."}, "notes": ["Whether the gap is direct is judged in the zone of the magnetic cell, which is twice as large as the crystal's primitive cell and folds its bands.", "Excitations within a partly filled d shell can absorb light far below this gap.", "That is with the moments along c, and is only an estimate, since a magnet's band edges may be other states in the two methods.", "The remaining notes are on the crystal's structure and ground state.", "r²SCAN can choose the wrong magnetic order, or give one to a crystal that really has none."], "values": {"band_gap_eV": 3.65, "gap_type": "indirect", "least_direct_gap_eV": 3.77, "band_gap_with_spin_orbit_eV": 3.64, "sizes_of_the_largest_moments_within_atomic_spheres_μB": {"Cu": 0.75}}, "structure": {"cell": {"a": 4.85, "b": 5.907, "c": 6.54, "alpha": 71.22, "beta": 90.33, "gamma": 68.26}, "sites": [["Sr", "1a", 0, 0, 0], ["Cu", "1f", 0.5, 0, 0.5], ["W", "2i", 0.2492, 0.5256, 0.659], ["O", "2i", 0.1608, 0.2993, 0.4858], ["O", "2i", 0.2098, 0.3328, 0.9143], ["O", "2i", 0.2953, 0.7922, 0.7129], ["O", "2i", 0.3565, 0.6963, 0.3363]], "relaxed_in": "r²SCAN", "starting_structure": "a calculated one from the Alexandria database"}, "ground_state": {"method": "r²SCAN", "program": "dft", "energy_above_hull_meV_per_atom": 49, "band_gap_eV": 1.51, "band_gap_with_spin_orbit_eV": 1.5, "magnetic_order": "antiferromagnetic"}, "notes_on_the_results": {"notes": ["The gap with spin–orbit coupling is HSE06's, less the 0.01 eV that the coupling takes from the gap in r²SCAN on this structure."]}, "run_times": {"this_property": ["HSE06 single point with band energies (24 atoms, 24 k-points, bands at 6 k-points, spin-polarised): 62 s on 16 vCPUs (AMD EPYC)."]}}